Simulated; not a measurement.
{"formula": "C3H7Br2NO2Pb", "space_group": "P2_1/c", "property": "Bader charges", "method": {"name": "r²SCAN+rVV10, with Bader's analysis of the density", "program": "our DFT code", "known_error": "In our tests on over 100 crystals, our DFT code's and VASP's mean charges of an element differed by 0.01 e in the median, and by about 0.3 e at most, in perchlorates, where our DFT code's match a calculation with all the electrons."}, "notes": ["Sites are numbered by element in the order of the structure's list, and are given only where an element's atoms differ by 0.05 e or more.", "A Bader charge is not an oxidation state: in a salt it's usually smaller, and in an alloy it also counts how the atoms share the space.", "Our own script averages the atoms' charges, and gives any maximum of the density on a bond between two like atoms of a non-metal or metalloid to those atoms.", "The values leave out spin–orbit coupling.", "The remaining notes are on the crystal's structure and ground state.", "The gap in r²SCAN+rVV10 is typically 20 to 30% too narrow, by our tests.", "With spin–orbit coupling a gap in r²SCAN+rVV10 is usually too narrow, so it needn't be nearer the real one than the gap without."], "values": {"mean_charges_e": {"N": -1.14, "H": 0.25, "Pb": 1.33, "C": 0.65, "O": -1.28, "Br": -0.67}, "charges_of_unlike_sites_e": {"H1": 0.09, "H2": 0.46, "H3": 0.06, "H4": 0.07, "H5": 0.52, "H6": 0.47, "H7": 0.08, "C1": 0.29, "C2": -0.02, "C3": 1.67}, "mean_basin_volumes_Å3": {"N": 12.6, "H": 4.7, "Pb": 23.5, "C": 7.3, "O": 15.7, "Br": 38.4}}, "structure": {"cell": {"a": 5.984, "b": 16.506, "c": 8.263, "beta": 100.39}, "sites": [["N", "4e", 0.1278, 0.1001, 0.3018], ["H", "4e", 0.0098, 0.7027, 0.1056], ["H", "4e", 0.0842, 0.0531, 0.2202], ["H", "4e", 0.1368, 0.5818, 0.9639], ["H", "4e", 0.1613, 0.6678, 0.2969], ["H", "4e", 0.2099, 0.076, 0.4136], ["H", "4e", 0.2386, 0.1369, 0.2532], ["H", "4e", 0.3632, 0.642, 0.0606], ["Pb", "4e", 0.4614, 0.1166, 0.8798], ["C", "4e", 0.0746, 0.649, 0.1755], ["C", "4e", 0.2283, 0.601, 0.084], ["C", "4e", 0.3394, 0.529, 0.1788], ["O", "4e", 0.335, 0.0394, 0.6093], ["O", "4e", 0.4346, 0.5383, 0.3275], ["Br", "4e", 0.0429, 0.5981, 0.6255], ["Br", "4e", 0.3917, 0.2477, 0.6317]], "relaxed_in": "r²SCAN+rVV10", "starting_structure": "a measured one from the Crystallography Open Database"}, "ground_state": {"method": "r²SCAN+rVV10", "program": "our DFT code", "energy_above_hull_meV_per_atom": 86, "magnetic_order": "none"}, "run_times": {"this_property": ["Our DFT code, r²SCAN+rVV10 single point with Bader charges (64 atoms, 56 k-points): 40 s on 16 vCPUs (AMD EPYC)."]}}